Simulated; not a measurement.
{"formula": "Hg2(AsO4)F", "space_group": "C2/c", "property": "point defect", "of": {"defect": "F vacancy"}, "method": {"name": "r²SCAN supercell at one k-point, searched from several starting structures in PBEsol, corrected for its size, and set against HSE06's band edges", "program": "VASP 6.6.1, with our DFT code for the band edges and the permittivity, and pydefect 0.10.1 for the correction", "known_error": "Seven anion vacancies' levels were 0.6 eV from measured ones on average; formation energies were 0.5 eV off for Schottky and Frenkel pairs, nearly all in halides, and a like calculation of neutral oxygen vacancies was 0.8 eV off."}, "notes": ["Charges from +1 to −1 were calculated, in a supercell of 96 atoms whose images lie 11.8 Å apart. There, at one mean-value k-point, away from Γ, VASP relaxed five defect structures with PBEsol, and then, with r²SCAN, the best at each charge that the defect held. A relaxation stops, often at its first step in the second functional, once it is predicted to gain under 4 meV more in the first or 8 meV in the second, and that gain is counted. One that runs out of steps may have up to 50 meV left. The size correction (after Kumagai and Oba) uses a static permittivity of 10.7 to 15.9 by axis.", "The remaining notes are on the crystal's structure and ground state.", "The gap in r²SCAN is typically 20 to 30% too narrow, by our tests."], "values": {"host_band_gap_eV": 2.21, "stable_charges": [1, 0], "transition_levels": [{"charges": "+1/0", "above_valence_band_eV": 2.18, "below_conduction_band_eV": 0.03, "kind": "shallow donor"}], "formation_energy_with_fermi_level_at_valence_band_top_eV": {"+1": -1.26, "0": 0.92}, "formation_energy_with_fermi_level_in_mid_gap_eV": -0.16, "growth_for_these_energies": {"chemical_potentials_from_elements_at_0_K_eV": {"F": -2.28}, "in_equilibrium_with": ["solid Hg₃(AsO₄)₂ from the Materials Project", "solid HgF from the Materials Project", "solid HgAs₂O₆ from the Materials Project"]}}, "structure": {"cell": {"a": 14.915, "b": 6.748, "c": 11.815, "beta": 124.04}, "sites": [["Hg", "8f", 0.0527, 0.2473, 0.4868], ["Hg", "8f", 0.1518, 0.3871, 0.8414], ["As", "8f", 0.1777, 0.1076, 0.3053], ["O", "8f", 0.0852, 0.0593, 0.1381], ["O", "8f", 0.1358, 0.2995, 0.3575], ["O", "8f", 0.1878, 0.0847, 0.904], ["O", "8f", 0.2034, 0.3414, 0.6752], ["F", "8f", 0.0124, 0.4147, 0.8913]], "relaxed_in": "r²SCAN", "starting_structure": "a guess, made by putting other elements into another crystal's structure, and relaxing or resizing it with learned potentials"}, "ground_state": {"method": "r²SCAN", "program": "our DFT code", "energy_above_hull_meV_per_atom": 0, "magnetic_order": "none"}, "notes_on_the_results": {"notes": ["Aligned by the mean electrostatic potential, HSE06's valence-band top lies 0.70 eV below r²SCAN's, and its conduction-band bottom 0.39 eV above r²SCAN's, whose gap is 1.11 eV with the supercell's settings. These values leave out spin–orbit coupling, which narrows the ground state's gap by 0.05 eV. Unless it is said below, a deep level stays put while those edges move, so its depth changes by that edge's shift.", "The level (+1/0) is shallow: no deeper state of its electron was found by a search that began in PBEsol, and a hydrogen-like model with a calculated band mass of 0.33 free-electron masses binds it by roughly 0.03 eV.", "At a charge of +1, its 4 nearest Hg (at first 2.42 to 2.47 Å away) move about 0.2 Å outwards, and its 2 nearest O (at first 2.84 to 2.90 Å away) move about 0.1 Å inwards.", "By these energies the crystal can't form from F₂ and O₂ at 1000 K and 1 bar (−1.09 eV for F and −1.10 eV for O), so the growth that needs the least of those gases is taken, whether or not it is the best.", "With the Fermi level less than 1.26 eV above the valence-band top its energy is below zero, so it would form until it had pushed the Fermi level back."]}, "run_times": {"this_property": ["Our DFT code, r²SCAN single point (32 atoms, 24 k-points): 27 s on 4 vCPUs (Intel Xeon).", "Our DFT code, r²SCAN single point (32 atoms, 72 k-points): 18 s on 16 vCPUs (Intel Xeon).", "Our DFT code, HSE06 single point with band energies (32 atoms, 45 k-points, bands at 1 k-point): 8.7 min on 32 vCPUs (Intel Xeon).", "Our DFT code, r²SCAN single point with band energies (32 atoms, 45 k-points, bands at 4 k-points): 13 s on 16 vCPUs (AMD EPYC).", "Our DFT code, r²SCAN DFPT Γ-point phonons, permittivity and Born charges with their ground state (32 atoms, 60 k-points, further k-points of its own for the field's response): 14 min on 16 vCPUs (Intel Xeon).", "pydefect, finite-size charge corrections, 4 runs: 2 s each on 4 vCPUs, summing to 8 s.", "Its runs, timed or not, include those on the perfect crystal, and any on an element, but not those behind its hull of competing phases."]}}